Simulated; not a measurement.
{"formula": "Ba3Cu2Zn2P4", "space_group": "P-3m1", "property": "plasma frequency and Fermi velocity", "method": {"name": "r²SCAN", "program": "The DFT code and BoltzTraP2 26.3.1", "known_error": "In our tests on 28 metals, its plasma frequencies missed the measured ones by 13% in the median and were mostly too high, most of all in the magnets Fe and FeSn, at 1.7 and 2.6 times the measured."}, "notes": ["BoltzTraP2 interpolated the bands from 288 irreducible k-points. The sums over the Fermi surface are at 300 K, without spin–orbit coupling. The plasma frequency is Drude's, unscreened. All electrons are taken to have one mean free path λ, which isn't calculated. Correlations that make electrons heavier are left out."], "caution": "Some of these results are doubtful; see the notes after them.", "structure": {"cell": {"a": 4.171, "c": 16.635}, "sites": [["Ba", "1a", 0, 0, 0], ["Ba", "2c", 0, 0, 0.2772], ["Cu", "2d", "1/3", "2/3", 0.1389], ["Zn", "2d", "1/3", "2/3", 0.5554], ["P", "2d", "1/3", "2/3", 0.4054], ["P", "2d", "1/3", "2/3", 0.8615]], "relaxed_in": "r²SCAN", "starting_structure": "a calculated one from the Open Quantum Materials Database"}, "values": {"plasma_frequency_eV": 0.68, "rms_fermi_velocity_1e5_m_per_s": 2.47, "resistivity_times_mean_free_path_1e-16_ohm_m2": 285, "lowest_plasma_frequency_eV": 0.37, "highest_plasma_frequency_eV": 0.79, "resistivity_times_mean_free_path_along_best_axis_1e-16_ohm_m2": 221, "resistivity_times_mean_free_path_along_worst_axis_1e-16_ohm_m2": 675}, "ground_state": {"method": "r²SCAN", "program": "dft", "energy_above_hull_meV_per_atom": 20, "magnetic_order": "none"}, "notes_on_the_results": {"notes": ["The plasma frequency is 0.79 eV in the ab plane and 0.37 along c, with a root mean square of 0.68. On their own k-mesh, these sums have 0.066 states per eV and atom at the Fermi level.", "The resistivity times λ is 221 × 10⁻¹⁶ Ω m² in the ab plane and 675 along c, with a harmonic mean of 285.", "In this method it has few carriers, whose number rests on a slight overlap of the bands, so these figures are only rough.", "The remaining notes are on the crystal's structure and ground state.", "The ground state's bands, in r²SCAN, touch or overlap only slightly, and that functional can close a real gap."]}, "run_times": {"this_property": ["r²SCAN single point with band energies (11 atoms, 225 k-points, bands at 42 k-points): 25 s on 4 vCPUs (AMD EPYC).", "r²SCAN single point with band energies, 4 runs (11 atoms, 225 k-points): from 10 s (bands at 101 k-points) to 23 s (bands at 320 k-points) on 16 vCPUs (AMD EPYC), summing to 74 s.", "BoltzTraP2, band interpolation and Boltzmann transport, 3 runs (11 atoms, 7 bands): from 2 s (42 irreducible k-points) to 4 s (288 irreducible k-points) on 4 vCPUs (AMD EPYC), summing to 8 s.", "Together these used 22 vCPU-minutes."]}}